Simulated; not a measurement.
{"formula": "Cr3Ga", "space_group": "Pm-3n", "property": "relaxed structure and ground state", "method": {"name": "OFR2", "program": "VASP 6.6.1", "in_general": "The crystal is relaxed with density functional theory in VASP, a plane-wave PAW code, using OFR2, a meta-GGA functional that takes the density's Laplacian in place of the orbitals' kinetic energy, with spin. DFT starts from a learned potential's guess (PET-MAD or PET-OMat) where that lies near the starting structure, and from the starting structure too where the guess goes far. A few collinear magnetic orders are tried wherever a moment survives, and the relaxation keeps the starting symmetry unless such an order lowers it. All this is at 0 K, for perfectly ordered crystals, without zero-point energy, spin–orbit coupling, a Hubbard U or long-range dispersion forces. VASP gives the energies, forces and stresses, and our own optimiser moves the atoms and the cell, with the stress corrected for the finite cutoff. In our tests 14 of 17 magnets with up to four atoms gave a result, for 4 to 38 core-hours each, and most larger ones hadn't after three hours on 16 CPUs. Its stress missed its energy's slope by enough to move the volumes of elemental H, Mn and Fe by 4 to 5%, and its forces on Zr were noisy by up to 0.08 eV/Å. Two elements that it doesn't take here converged in it to energies that seem too low by over 0.1 eV per atom, and a compound could do the same.", "caveats": ["In our tests this functional took one or more elements, which it isn't run on, to energies that seem too low by over 0.1 eV per atom. A compound could do the same."]}, "values": {"volume_Å3_per_atom": 11.7, "density_g_per_cm3": 8.01, "formation_energy_eV_per_atom": -0.007, "band_gap_eV": 0.0, "magnetic_order": "none"}, "structure": {"cell": {"a": 4.541}, "sites": [["Cr", "6c", 0.25, 0, 0.5], ["Ga", "2a", 0, 0, 0]], "relaxed_in": "OFR2", "starting_structure": "a measured one from the Crystallography Open Database", "before_relaxation": {"space_group": "Pm-3n", "cell": {"a": 4.652}, "sites": [["Cr", "6c", 0.25, 0, 0.5], ["Ga", "2a", 0, 0, 0]]}}, "measured": ["Measured at an unlisted temperature: a = 4.652 Å (Girgis, Journal of the Less-Common Metals 65, 1, 1979; COD 1524415). The relaxed volume is 7.0% smaller."], "notes_on_the_results": {"notes": ["Relaxed Cr₃Ga: space group Pm-3n, 8 atoms in the primitive cell, 11.70 Å³ per atom, 8.01 g/cm³", "Neighbours: Cr has 10 Cr (2 at 2.27 and 8 at 2.78 Å) and 4 Ga at 2.54 Å. Ga has 12 Cr at 2.54 Å [icosahedron]. The shortest Ga–Ga distance is 3.93 Å.", "Formation energy: −0.007 eV per atom, from antiferromagnetic bcc Cr (space group Im-3m) and α-Ga (space group Cmce).", "Magnetism: no moments. No lower state came from starting with parallel or opposed spins.", "Band gap (OFR2): none, so it is a metal. The density of states at the Fermi level, averaged over about 0.1 eV, is 0.67 per eV per atom."]}, "run_times": {"this_calculation": ["VASP, OFR2 single point, 10 runs (8 atoms): from 80 s (256 k-points, light settings) to 8.3 min (256 k-points, spin-polarised, light settings) on 4 vCPUs, summing to 38 min.", "VASP, OFR2 single point, 7 runs (16 atoms, 128 k-points, spin-polarised, light settings): 4.5 to 63 min each on 16 vCPUs, summing to 1.7 h.", "The learned potential PET-OMat, finite-difference Hessian to precondition DFT's relaxation, 6 runs: from 8 s to 11 s (both of those: 8 atoms) on 4 vCPUs (AMD EPYC), summing to 56 s.", "VASP, OFR2 relaxation (8 atoms, 256 k-points, 3 steps): 4.4 min on 4 vCPUs (AMD EPYC).", "VASP, OFR2 relaxation, 2 runs (16 atoms, 175 k-points, spin-polarised): 94 min (9 steps) and 5.7 h (8 steps) on 32 vCPUs (AMD EPYC).", "VASP, OFR2 relaxation, 3 runs (8 atoms, 256 k-points): from 3.7 min (3 steps) to 2.1 h (spin-polarised, 7 steps) on 16 vCPUs, summing to 3.7 h.", "VASP, OFR2 relaxation, with its SCF unconverged (8 atoms, 256 k-points, spin-polarised): 47 min on 16 vCPUs (Intel Xeon).", "VASP, check of an input that wasn't run, unfinished: 3 s on 16 vCPUs (AMD EPYC).", "VASP, OFR2 single point with band energies (8 atoms, 500 k-points, bands at 55 k-points): 2.5 min on 16 vCPUs (AMD EPYC).", "Together these used 334 vCPU-hours."]}}